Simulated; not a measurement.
{"formula": "C39H32CuIOP2", "space_group": "P1", "property": "orbital make-up of the electronic states", "method": {"name": "r²SCAN+rVV10, with Löwdin's projections of the states", "program": "our DFT code", "known_error": "In our tests on 61 crystals, our DFT code and VASP agreed within 0.05 eV on a centre and 1 point on a share nine times in ten, but another choice of orbitals often changes a share by 10 to 60% of itself, and typically moves a centre by 0.1 eV, or by 0.3 for an early metal's d and 0.7 for a metal's p."}, "notes": ["Our DFT code projects the states on free atoms' orbitals, made orthogonal by Löwdin's method, and our own script averages over energy, so counts and shares are approximate.", "A shell's centre is the mean energy of the middle 80% of its filled states, over all its element's atoms, and its marks are the means around their 10% and 90% points. Its count includes its share of the bonds, so a formally empty shell has one too.", "Energies are from the valence-band top, and states are counted down to −12 eV. A shell may have gaps between its marks, so its centre is a mean and needn't be a level. Weight in a distant band can pull a mark far out, and the centre too.", "The shares of the highest filled and the lowest empty state are means over any states that are degenerate with them. Those within 0.3 eV can differ, since a flatter band nearby can outweigh that state.", "The rest of the states lies in shells that aren't named, such as most elements' outer s, or in no orbital, as between the atoms. Most metals' empty p shells aren't projected on, so their neighbours' counts and shares take in part of that weight.", "These states are calculated without spin–orbit coupling, which would split I 5p.", "The remaining notes are on the crystal's structure and ground state.", "r²SCAN binds monovalent Cu in halides too weakly against divalent Cu and the metal, by 0.3 to 0.5 eV for each Cu atom in our tests against measurement. So it makes the real CuCl, CuBr and CuI unstable, and halides with less Cu too stable.", "r²SCAN+rVV10 puts Cu's and Ag's filled d levels too high, so such a compound's gap is typically 0.6 to 1.1 eV too narrow, and can close."], "caution": "Some of these results are doubtful; see the notes after them.", "structure": {"cell": {"a": 9.723, "b": 9.882, "c": 10.411, "alpha": 104.92, "beta": 103.01, "gamma": 117.6}, "sites": [["Cu", "1a", -0.0031, 0.002, -0.0006], ["H", "1a", 0.04, 0.2604, 0.4777], ["H", "1a", 0.0709, 0.59, 0.8408], ["H", "1a", 0.1151, 0.5365, 0.3057], ["H", "1a", 0.0784, -0.0136, 0.3205], ["H", "1a", 0.2017, 0.1563, 0.729], ["H", "1a", 0.2759, 0.8076, 0.2889], ["H", "1a", 0.2622, 0.0459, 0.9395], ["H", "1a", 0.2607, 0.8904, 0.7517], ["H", "1a", 0.3281, 0.6511, 0.7915], ["H", "1a", 0.2622, -0.0209, 0.5201], ["H", "1a", 0.2832, 0.7444, 0.5359], ["H", "1a", 0.3069, 0.9281, 0.0238], ["H", "1a", 0.3595, 0.1298, 0.1295], ["H", "1a", 0.3544, 0.3522, 0.0822], ["H", "1a", 0.3917, 0.4332, 0.7362], ["H", "1a", 0.4776, 0.4924, 0.429], ["H", "1a", 0.4846, 0.8543, 0.1776], ["H", "1a", 0.4953, 0.2991, 0.9301], ["H", "1a", 0.5226, 0.6254, 0.0726], ["H", "1a", 0.5453, 0.1665, 0.3061], ["H", "1a", 0.5581, 0.2255, 0.6718], ["H", "1a", 0.5581, 0.7975, 0.5415], ["H", "1a", 0.5997, 0.3946, 0.1227], ["H", "1a", 0.6633, 0.4817, 0.6258], ["H", "1a", 0.7092, 0.3681, 0.0148], ["H", "1a", 0.7837, 0.2291, 0.5087], ["H", "1a", 0.7961, 0.7723, 0.2692], ["H", "1a", 0.7977, 0.959, 0.48], ["H", "1a", 0.8822, 0.3159, 0.8351], ["H", "1a", 0.8857, 0.582, 0.2959], ["H", "1a", 0.9688, 0.5691, 0.5347], ["H", "1a", 0.9662, 0.7531, 0.7459], ["C", "1a", 0.0281, 0.2159, 0.7814], ["C", "1a", 0.0997, 0.495, 0.8145], ["C", "1a", 0.1728, 0.2514, 0.7539], ["C", "1a", 0.2058, 0.5568, 0.2562], ["C", "1a", 0.2431, 0.5291, 0.7873], ["C", "1a", 0.2294, 0.4288, 0.1998], ["C", "1a", 0.2054, 0.0963, 0.3892], ["C", "1a", 0.2635, 0.241, 0.3632], ["C", "1a", 0.2795, 0.4068, 0.7567], ["C", "1a", 0.2966, 0.7093, 0.2471], ["C", "1a", 0.3102, 0.0914, 0.5003], ["C", "1a", 0.3422, 0.4543, 0.132], ["C", "1a", 0.3546, 0.0546, 0.0293], ["C", "1a", 0.3838, 0.9168, 0.7575], ["C", "1a", 0.4129, 0.7352, 0.1837], ["C", "1a", 0.3963, 0.8343, 0.6348], ["C", "1a", 0.4297, 0.3798, 0.4486], ["C", "1a", 0.4353, 0.6072, 0.1255], ["C", "1a", 0.4759, 0.2296, 0.5851], ["C", "1a", 0.5352, 0.3732, 0.5588], ["C", "1a", 0.5267, 0.0315, 0.8863], ["C", "1a", 0.5285, 0.1362, 0.0231], ["C", "1a", 0.5516, 0.8643, 0.6378], ["C", "1a", 0.5866, 0.3103, 0.0226], ["C", "1a", 0.656, 0.1798, 0.2889], ["C", "1a", 0.6629, 0.1632, 0.1538], ["C", "1a", 0.6805, 0.0589, 0.8863], ["C", "1a", 0.6981, 0.9783, 0.7653], ["C", "1a", 0.791, 0.2149, 0.4041], ["C", "1a", 0.8094, 0.1833, 0.1405], ["C", "1a", 0.8327, 0.7681, 0.3737], ["C", "1a", 0.8329, 0.8723, 0.4922], ["C", "1a", 0.8835, 0.6604, 0.3889], ["C", "1a", 0.8821, 0.868, 0.6274], ["C", "1a", 0.9311, 0.6542, 0.5224], ["C", "1a", 0.9301, 0.7576, 0.6412], ["C", "1a", 0.9361, 0.2339, 0.3873], ["C", "1a", 0.9468, 0.2173, 0.2533], ["C", "1a", 0.9925, 0.3393, 0.812], ["P", "1a", 0.1191, 0.2258, 0.2065], ["P", "1a", 0.9065, 0.0154, 0.7913], ["O", "1a", 0.8258, 0.1706, 0.0108], ["I", "1a", 0.871, 0.7135, 0.9956]], "relaxed_in": "r²SCAN+rVV10", "starting_structure": "a measured one from the Crystallography Open Database"}, "values": {"filled_shells": {"Cu 3d": {"electrons_per_atom": 9.8, "centre_eV": -1.55, "lower_mark_eV": -3.0, "upper_mark_eV": -0.4}, "H 1s": {"electrons_per_atom": 0.7, "centre_eV": -6.29, "lower_mark_eV": -10.2, "upper_mark_eV": -3.8}, "C 2p": {"electrons_per_atom": 2.8, "centre_eV": -5.36, "lower_mark_eV": -9.7, "upper_mark_eV": -2.0}, "P 3p": {"electrons_per_atom": 2.8, "centre_eV": -4.65, "lower_mark_eV": -8.6, "upper_mark_eV": -1.2}, "O 2p": {"electrons_per_atom": 3.9, "centre_eV": -5.99, "lower_mark_eV": -9.1, "upper_mark_eV": -2.1}, "I 5p": {"electrons_per_atom": 5.6, "centre_eV": -1.33, "lower_mark_eV": -2.6, "upper_mark_eV": -0.3}}, "shares_within_0.3_eV_of_the_valence_band_top_percent": {"Cu 3d": 34, "I 5p": 27, "P 3p": 18, "C 2p": 13, "H 1s": 1, "the rest": 8}, "shares_within_0.3_eV_of_the_conduction_band_bottom_percent": {"C 2p": 81, "P 3p": 4, "H 1s": 1, "the rest": 12}, "shares_of_the_highest_filled_state_percent": {"Cu 3d": 33, "I 5p": 28, "P 3p": 18, "C 2p": 14, "the rest": 7}, "shares_of_the_lowest_empty_state_percent": {"C 2p": 81, "P 3p": 5, "H 1s": 1, "the rest": 12}}, "ground_state": {"method": "r²SCAN+rVV10", "program": "our DFT code", "energy_above_hull_meV_per_atom": 171, "magnetic_order": "none"}, "notes_on_the_results": {"notes": ["What a shell has below the lowest energy that is counted, as in the 2s bands of N, O and F, is left out, so its count can be short. That limit may run through a band here, so the marks and centres of H 1s may depend on it."]}, "run_times": {"this_property": ["Our DFT code, r²SCAN+rVV10 single point with density of states (76 atoms, 48 k-points, 294-point k-mesh for the density of states): 14 min on 16 vCPUs (Intel Xeon)."]}}